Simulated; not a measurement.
{"formula": "YNi4Rh", "space_group": "F-43m", "property": "magnetic ground state among collinear orders", "method": {"name": "r²SCAN", "program": "dft", "known_error": "On metals of V to Ni other than oxides and halides in our tests, it told rightly whether a magnet has a net moment or is an antiferromagnet in 82 of 96, made strong magnets' net moments 14% too large on average, and gave moments to 13 of 22 that have no magnetic order. Its competing phases and elements may have used any of our builds. Put on one zero, their energies agreed within 0.13 meV per atom in nine of ten, but about one magnetic run in fifty ended in another state."}, "notes": ["The moments are spins alone, and a site's is that within a sphere whose radius is about 0.4 of its atom's shortest bond.", "Moments that are too large can reverse the polarisation's sign, as they do in iron.", "In our tests r²SCAN made most magnetic metals' net moments too large, a few by over half. A weak moment can be several times too large, and even a large one may not be real."], "caution": "Some of these results are doubtful; see the notes after them.", "values": {"magnetic_order": "ferromagnetic", "kind_of_order_is_decided_in_this_method": true, "net_moment_μB_per_formula_unit": 2.73, "magnetisation_T": 0.4, "site_moments_μB": {"Y": -0.09, "Ni": 0.63, "Rh": 0.65}, "spin_polarisation_at_fermi_level_percent": -66, "list_of_orders": [{"order": "parallel spins", "energy_meV_per_magnetic_atom": 0}, {"order": "spins opposed in none of the Ni–Ni pairs at 2.39 Å and half at 2.46 Å (0.5 μB on Ni and 0.5 μB on Rh)", "energy_meV_per_magnetic_atom": 27}, {"order": "spins opposed in none of the Ni–Ni pairs at 2.39 Å and 2/3 at 2.46 Å (0.4 μB on Ni and 0.1 μB on Rh)", "energy_meV_per_magnetic_atom": 33}, {"order": "spins opposed in none of the Ni–Ni pairs at 2.39 Å and 2/3 at 2.46 Å (0.4 μB on Ni and no moment on Rh)", "energy_meV_per_magnetic_atom": 33}]}, "structure": {"cell": {"a": 6.851}, "sites": [["Y", "4a", 0, 0, 0], ["Ni", "16e", 0.6232, 0.6232, 0.6232], ["Rh", "4c", 0.25, 0.25, 0.25]], "relaxed_in": "r²SCAN", "starting_structure": "a calculated one from the Alexandria database"}, "ground_state": {"method": "r²SCAN", "program": "dft", "energy_above_hull_meV_per_atom": 108}, "notes_on_the_results": {"notes": ["By their coarse meshes of k-points, the list's energies can be several meV off.", "The polarisation is averaged over about 0.1 eV, and is negative since it favours the minority spin.", "Another structure of this formula, one built by analogy with a form of LaNi₄Rh, in space group Cmmm, lies 98 meV per atom below the crystal.", "This is the lowest state found from 11 collinear starts. The list's distances and energies, per Ni or Rh atom, are from rougher runs with fewer k-points, on the structure relaxed from parallel spins. With the two compared states relaxed and with the full k-points, the best other state lies 26 meV per Ni or Rh atom higher. The list leaves out further states, from +39 up.", "The ground state leaves out spin–orbit coupling, which is strong on Rh, and can change or remove the moments, and with them the order and any gap."]}}